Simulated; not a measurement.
{"material": "amorphous SiO₂/largely crystalline HfO₂ with an oxide layer of 75% Nb and 25% Ba", "family": "dipole layers between amorphous silica and largely crystalline hafnia", "design": {"dopant": "Nb", "codopant": "Ba", "share": 25}, "added_cations_1e14_per_cm2": {"Ba": 1.81, "Nb": 5.44}, "method": "Learned potentials made this structure. NEP89 quenched the two films, and PET-MAD relaxed them, and then, with every mass set to 25 u, melted the middle of the stack at 5000 K, held it at 3200 K for 4.5 ps, cooled it to 1400 K in 9 ps and then to 100 K, and relaxed it. r²SCAN at 500 eV (PAW, Γ point, dipole correction) then relaxed it for up to 12 steps, towards 0.12 eV/Å. Atoms tagged 0 stayed where the potentials put them, and those tagged 2 moved as one body. The undoped stacks' and crystalline oxides' values were calculated beforehand in the DFT code, with the same PAW files. A threshold shift is the vacuum step of a blank, which is the same stack with a layer of HfO₂, less this stack's.", "check_against_measurements": "This method missed its check: for six elements, differences between mean shifts were 0.32 V off, where 0.25 was allowed and predicting no change gives 0.44. That supports a large change's direction, and not its size. The other quantities are unchecked. No measured shift was compared for Ba. No measured shift was compared for Nb.", "limits": "There is no silicon channel, gate metal or fixed charge, and the layer was put at the interface by hand. The potentials have no explicit long-range electrostatics. PET-MAD's energies favour large dipoles more than r²SCAN's do, so it probably exaggerates differences between layers. The slab's free faces can set its gap. The melt's height is fixed by an assumed volume for each oxide, which the added thickness mostly repeats.", "note": "This is one small glass. Its step scatters from glass to glass by 0.6 to 1.2 V, depending on the layer, so only the mean of many is a prediction. A state's shares are as the DFT code divides it among the atoms, and another division would give other shares.", "zero_of_the_shifts": "The blank only adds HfO₂ to HfO₂, which should shift nothing, yet its vacuum step lies 0.26 ± 0.05 V from that of the stack with no layer, for an unknown cause. So the zero of these shifts is unsure by about that much, and those from the blank were mostly more negative than the measured ones.", "threshold_shift_of_all_cells_V": {"mean": -0.672, "standard_error": 0.066, "cells": 127, "mean_from_the_stack_with_no_layer": -0.406}, "r2SCAN": {"vacuum_step_hafnia_less_silica_eV": -1.192, "slab_gap_eV": 3.512, "highest_filled_state_shares": {"O": 0.91, "Si": 0.05, "Hf": 0.0, "Nb": 0.0, "Ba": 0.04}, "lowest_empty_state_shares": {"O": 0.32, "Si": 0.0, "Hf": 0.1, "Nb": 0.58, "Ba": 0.0}, "threshold_shift_V": -0.665, "largest_force_left_eV_per_angstrom": 0.104, "dopants": {"Ba": {"effective_coordination_number": 4.63, "oxygen_bond_angstrom": 2.632, "share_of_its_oxygens_on_Si": 0.44, "share_of_its_oxygens_on_Hf": 0.22}, "Nb": {"effective_coordination_number": 4.7, "oxygen_bond_angstrom": 1.919, "share_of_its_oxygens_on_Si": 0.25, "share_of_its_oxygens_on_Hf": 0.57}}, "Si_O_Si_bridges": 43, "oxygens_on_one_Si": 9, "O_O_bonds": 0}, "structure_from_the_learned_potentials": {"cell_angstrom": [10.5, 10.5, 30.0], "elements": "O O Si O Si O O O O O Si Si O O O O O O O Si O O Si O O O O O Si O O O O Si O Si O Si O O Si O O O Si O O O Si O Si Si Si Si Si O O O O O O O O O Si Si Si Si O Si O Si Hf O O O Hf Hf O O O O O O Hf Hf O O O O O O O O O O O O O O O Hf Hf O O Hf Hf O O Hf Hf O O O Hf O O Hf Hf Hf O Hf O O O O O Hf O O Hf Hf O Hf O O O O Hf Hf O O Hf Hf O O O O O Nb O O O Nb Nb O Nb Nb O O Nb O O O Ba O O Ba O", "tags": "0001001101111000001110110011010100000101011001001011111111001111100000001122122121212221211112212222221121111222212211221121211222112111121211121111111111111111111111111", "positions_angstrom": [[3.497, 2.172, 6.395], [4.709, 10.22, 8.722], [0.591, 2.062, 8.757], [7.454, 2.597, 9.255], [2.102, 1.363, 6.405], [1.678, 7.81, 5.297], [0.79, 2.042, 10.364], [9.693, 4.449, 12.866], [9.574, 1.588, 8.413], [8.636, 0.77, 10.698], [6.378, 3.686, 9.608], [10.358, 5.631, 11.947], [2.869, 3.221, 11.44], [1.025, 2.388, 5.74], [9.637, 4.157, 6.488], [4.038, 8.484, 5.949], [7.383, 0.137, 8.364], [5.687, 0.768, 6.555], [4.681, 7.77, 11.05], [2.908, 4.82, 11.647], [9.858, 5.782, 10.394], [10.448, 8.305, 9.03], [4.509, 0.952, 9.732], [5.921, 4.007, 11.026], [1.365, 6.654, 7.678], [8.922, 6.267, 8.109], [8.432, 7.88, 10.499], [2.318, 7.804, 9.945], [2.509, 8.99, 6.055], [9.353, 9.651, 12.449], [2.26, 10.498, 5.53], [3.046, 0.894, 10.336], [4.19, 7.248, 8.326], [8.236, 1.189, 9.232], [9.948, 6.637, 5.762], [6.011, 10.142, 7.696], [7.526, 5.428, 6.068], [3.767, 7.067, 9.904], [5.747, 3.474, 6.47], [5.164, 7.241, 13.782], [4.978, 2.168, 7.01], [9.954, 7.101, 12.584], [8.832, 3.458, 15.214], [4.911, 2.234, 8.653], [9.001, 5.64, 6.617], [7.554, 7.915, 13.058], [5.216, 6.1, 6.43], [1.629, 1.094, 7.954], [9.805, 3.186, 13.937], [0.963, 3.523, 8.117], [4.39, 8.143, 12.624], [9.412, 7.055, 9.457], [5.556, 0.662, 12.562], [2.111, 1.81, 11.3], [8.788, 8.167, 12.077], [3.57, 5.511, 10.31], [9.129, 3.349, 18.66], [0.782, 2.847, 14.525], [6.573, 4.87, 8.523], [2.074, 9.091, 7.608], [7.154, 0.645, 12.826], [5.567, 0.929, 10.914], [9.387, 1.868, 13.041], [1.835, 1.036, 12.686], [8.658, 0.628, 12.304], [6.244, 4.941, 6.916], [4.938, 7.596, 6.958], [1.471, 7.997, 8.603], [6.199, 8.6, 7.23], [1.042, 6.544, 6.079], [1.518, 5.007, 5.795], [0.704, 3.779, 6.515], [10.079, 8.887, 20.507], [4.474, 0.067, 20.92], [6.371, 6.514, 22.887], [9.871, 3.991, 22.698], [6.5, 3.869, 20.6], [8.121, 5.399, 23.18], [8.117, 9.278, 24.633], [9.994, 10.315, 18.991], [6.371, 3.99, 22.696], [6.569, 7.687, 19.719], [2.871, 6.514, 22.889], [5.282, 8.741, 16.096], [4.62, 5.4, 23.179], [1.119, 0.152, 23.165], [8.124, 6.839, 24.7], [3.959, 5.221, 15.778], [9.87, 1.271, 22.879], [1.197, 10.367, 21.021], [5.78, 6.271, 17.819], [4.782, 2.8, 20.531], [7.868, 1.619, 17.372], [4.618, 9.279, 24.637], [4.621, 6.838, 24.703], [2.483, 2.333, 19.678], [6.368, 9.242, 22.684], [4.619, 4.025, 24.649], [9.871, 6.517, 22.878], [4.618, 1.583, 24.694], [9.871, 9.245, 22.682], [6.371, 7.989, 24.27], [7.729, 7.202, 18.085], [7.708, 9.17, 17.776], [2.871, 9.24, 22.683], [8.45, 1.242, 19.378], [9.754, 3.936, 20.558], [7.941, 2.522, 20.846], [0.159, 10.392, 14.829], [1.12, 5.399, 23.178], [9.871, 7.987, 24.265], [1.121, 4.026, 24.65], [1.12, 1.583, 24.696], [0.869, 1.601, 17.35], [2.871, 7.988, 24.27], [2.87, 1.266, 22.878], [6.385, 3.959, 16.15], [4.343, 1.346, 19.152], [9.871, 2.733, 24.278], [6.37, 2.732, 24.276], [4.745, 5.297, 21.052], [6.729, 0.042, 16.889], [8.119, 4.025, 24.652], [8.648, 5.486, 17.304], [2.869, 3.99, 22.694], [7.339, 9.952, 15.072], [4.515, 8.077, 21.02], [4.619, 0.15, 23.164], [1.116, 6.838, 24.7], [6.37, 1.266, 22.882], [3.522, 9.282, 16.921], [3.032, 4.057, 20.505], [8.12, 1.583, 24.698], [2.789, 9.069, 20.52], [1.264, 7.84, 20.523], [10.372, 2.038, 20.242], [9.231, 7.53, 19.346], [1.119, 9.278, 24.636], [4.713, 6.755, 19.499], [8.12, 0.153, 23.164], [3.593, 5.101, 18.832], [3.523, 8.113, 18.643], [6.226, 9.432, 20.621], [2.87, 2.732, 24.274], [6.429, 0.594, 19.344], [4.834, 0.287, 17.453], [6.582, 3.978, 18.616], [8.182, 10.14, 20.965], [1.271, 5.899, 14.564], [4.89, 4.496, 17.264], [4.293, 2.814, 17.692], [2.688, 10.419, 18.78], [1.106, 4.747, 20.877], [2.941, 6.435, 14.554], [1.47, 1.025, 14.61], [1.409, 5.372, 11.783], [1.064, 1.085, 19.012], [8.11, 3.758, 17.05], [2.574, 7.833, 15.857], [2.774, 0.214, 15.639], [6.613, 8.256, 14.753], [4.85, 1.781, 13.39], [7.693, 7.29, 15.838], [2.874, 7.842, 13.087], [10.324, 7.905, 15.301], [4.998, 9.635, 12.865], [3.642, 5.173, 13.027], [5.928, 4.017, 13.563], [8.14, 5.136, 21.024]]}, "structure_after_r2SCAN": {"cell_angstrom": [10.5, 10.5, 30.0], "elements": "O O Si O Si O O O O O Si Si O O O O O O O Si O O Si O O O O O Si O O O O Si O Si O Si O O Si O O O Si O O O Si O Si Si Si Si Si O O O O O O O O O Si Si Si Si O Si O Si Hf O O O Hf Hf O O O O O O Hf Hf O O O O O O O O O O O O O O O Hf Hf O O Hf Hf O O Hf Hf O O O Hf O O Hf Hf Hf O Hf O O O O O Hf O O Hf Hf O Hf O O O O Hf Hf O O Hf Hf O O O O O Nb O O O Nb Nb O Nb Nb O O Nb O O O Ba O O Ba O", "tags": "0001001101111000001110110011010100000101011001001011111111001111100000001122122121212221211112212222221121111222212211221121211222112111121211121111111111111111111111111", "positions_angstrom": [[3.497, 2.172, 6.395], [4.709, 10.22, 8.722], [0.591, 2.062, 8.757], [7.457, 2.598, 9.263], [2.102, 1.363, 6.405], [1.678, 7.81, 5.297], [0.798, 2.018, 10.359], [9.739, 4.529, 12.74], [9.574, 1.588, 8.413], [8.644, 0.725, 10.676], [6.313, 3.638, 9.549], [10.418, 5.72, 11.874], [2.834, 3.265, 11.391], [1.025, 2.388, 5.74], [9.637, 4.157, 6.488], [4.038, 8.484, 5.949], [7.383, 0.137, 8.364], [5.687, 0.768, 6.555], [4.735, 7.829, 10.994], [2.933, 4.854, 11.59], [9.878, 5.82, 10.344], [10.448, 8.305, 9.03], [4.517, 0.943, 9.742], [5.772, 3.923, 10.945], [1.365, 6.654, 7.678], [8.922, 6.267, 8.109], [8.429, 7.934, 10.429], [2.329, 7.831, 9.941], [2.509, 8.99, 6.055], [9.328, 9.697, 12.473], [2.26, 10.498, 5.53], [3.071, 0.906, 10.369], [4.19, 7.248, 8.326], [8.236, 1.189, 9.232], [9.948, 6.637, 5.762], [6.011, 10.142, 7.696], [7.526, 5.428, 6.068], [3.782, 7.104, 9.897], [5.747, 3.474, 6.47], [5.224, 7.271, 13.714], [4.978, 2.168, 7.01], [10.014, 7.199, 12.49], [8.95, 3.528, 15.04], [4.911, 2.234, 8.653], [9.001, 5.64, 6.617], [7.535, 7.885, 12.874], [5.216, 6.1, 6.43], [1.629, 1.094, 7.954], [9.936, 3.271, 13.786], [0.963, 3.523, 8.117], [4.485, 8.213, 12.57], [9.406, 7.079, 9.425], [5.605, 0.741, 12.541], [2.116, 1.829, 11.315], [8.812, 8.222, 11.993], [3.6, 5.544, 10.265], [9.393, 3.432, 18.42], [0.919, 3.034, 14.374], [6.573, 4.87, 8.523], [2.074, 9.091, 7.608], [7.202, 0.908, 12.812], [5.613, 0.915, 10.884], [9.523, 1.937, 12.918], [1.863, 1.097, 12.717], [8.699, 0.705, 12.286], [6.244, 4.941, 6.916], [4.938, 7.596, 6.958], [1.471, 7.997, 8.603], [6.199, 8.6, 7.23], [1.042, 6.544, 6.079], [1.518, 5.007, 5.795], [0.704, 3.779, 6.515], [10.371, 9.064, 20.255], [4.771, 0.209, 20.664], [6.679, 6.668, 22.628], [10.179, 4.145, 22.438], [6.801, 3.968, 20.366], [8.429, 5.552, 22.92], [8.425, 9.432, 24.374], [10.298, 10.481, 18.709], [6.679, 4.143, 22.436], [6.863, 7.845, 19.493], [3.179, 6.667, 22.63], [5.502, 8.765, 15.996], [4.928, 5.553, 22.92], [1.427, 0.305, 22.906], [8.432, 6.993, 24.44], [4.102, 5.305, 15.639], [10.178, 1.424, 22.62], [1.502, 10.55, 20.738], [6.08, 6.356, 17.662], [5.07, 2.924, 20.288], [8.132, 1.728, 17.103], [4.926, 9.432, 24.378], [4.929, 6.992, 24.443], [2.778, 2.474, 19.396], [6.676, 9.396, 22.424], [4.927, 4.179, 24.389], [10.179, 6.67, 22.618], [4.926, 1.737, 24.435], [10.179, 9.398, 22.422], [6.679, 8.142, 24.011], [8.025, 7.323, 17.882], [8.015, 9.281, 17.517], [3.179, 9.393, 22.424], [8.746, 1.396, 19.098], [10.054, 4.073, 20.311], [8.264, 2.647, 20.614], [0.194, 10.633, 14.865], [1.427, 5.553, 22.919], [10.179, 8.14, 24.005], [1.429, 4.179, 24.391], [1.428, 1.736, 24.437], [1.244, 1.703, 17.014], [3.179, 8.142, 24.011], [3.178, 1.419, 22.619], [6.61, 4.205, 15.934], [4.647, 1.47, 18.888], [10.178, 2.886, 24.018], [6.678, 2.885, 24.016], [5.059, 5.42, 20.81], [7.005, 0.141, 16.641], [8.427, 4.178, 24.392], [8.936, 5.592, 17.128], [3.177, 4.143, 22.435], [7.528, 9.96, 14.843], [4.826, 8.219, 20.816], [4.927, 0.303, 22.904], [1.424, 6.991, 24.44], [6.678, 1.42, 22.622], [3.755, 9.381, 16.738], [3.332, 4.178, 20.258], [8.428, 1.736, 24.439], [3.09, 9.209, 20.29], [1.545, 8.011, 20.331], [10.7, 2.19, 19.956], [9.543, 7.697, 19.106], [1.427, 9.431, 24.377], [5.008, 6.896, 19.308], [8.428, 0.306, 22.905], [3.844, 5.263, 18.625], [3.789, 8.237, 18.472], [6.531, 9.584, 20.373], [3.178, 2.885, 24.014], [6.723, 0.724, 19.076], [5.106, 0.416, 17.184], [6.848, 4.022, 18.385], [8.492, 10.29, 20.705], [1.353, 6.026, 14.472], [5.114, 4.644, 17.068], [4.565, 2.939, 17.451], [2.978, 10.554, 18.534], [1.409, 4.87, 20.631], [3.037, 6.517, 14.448], [1.567, 1.191, 14.669], [1.466, 5.485, 11.72], [1.374, 1.237, 18.733], [8.318, 3.892, 16.858], [2.76, 7.909, 15.763], [2.926, 0.219, 15.473], [6.751, 8.265, 14.621], [4.819, 1.821, 13.346], [7.913, 7.333, 15.654], [2.955, 7.949, 13.005], [10.504, 8.106, 15.148], [5.164, 9.674, 12.843], [3.694, 5.221, 12.95], [5.979, 4.066, 13.433], [8.432, 5.27, 20.744]]}, "run_times": ["melt and quench of 2 cells with the learned potential PET-MAD, 64 runs (169 atoms): 2,236 to 5,344 s each on 4 vCPUs (AMD EPYC, Intel Xeon).", "r²SCAN relaxation, 127 runs (169 atoms): 127 to 1,087 s each on 16 vCPUs (AMD EPYC, Intel Xeon).", "HSE06 single point, 4 runs (169 atoms): 777 to 958 s each on 16 vCPUs (Intel Xeon)."]}